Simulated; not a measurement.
{"formula": "PbMo2O5(SeO3)2", "space_group": "P-1", "property": "orbital make-up of the electronic states", "method": {"name": "r²SCAN+rVV10, with Löwdin's projections of the states", "program": "our DFT code", "known_error": "In our tests on 61 crystals, our DFT code and VASP agreed within 0.05 eV on a centre and 1 point on a share nine times in ten, but another choice of orbitals often changes a share by 10 to 60% of itself, and typically moves a centre by 0.1 eV, or by 0.3 for an early metal's d and 0.7 for a metal's p."}, "notes": ["Our DFT code projects the states on free atoms' orbitals, made orthogonal by Löwdin's method, and our own script averages over energy, so counts and shares are approximate.", "A shell's centre is the mean energy of the middle 80% of its filled states, over all its element's atoms, and its marks are the means around their 10% and 90% points. Its count includes its share of the bonds, so a formally empty shell has one too.", "What a shell has below the lowest energy that is counted, as in the 2s bands of N, O and F, is left out, so its count can be short.", "Energies are from the valence-band top, and states are counted down to −12 eV, or −17 for Pb 6s. A shell may have gaps between its marks, so its centre is a mean and needn't be a level. Weight in a distant band can pull a mark far out, and the centre too.", "The shares of the highest filled and the lowest empty state are means over any states that are degenerate with them. Those within 0.3 eV can differ, since a flatter band nearby can outweigh that state.", "The rest of the states lies in shells that aren't named, such as most elements' outer s, or in no orbital, as between the atoms. Most metals' empty p shells aren't projected on, so their neighbours' counts and shares take in part of that weight.", "These states are calculated without spin–orbit coupling, which would split Pb 6p and Se 4p.", "The remaining notes are on the crystal's structure and ground state.", "The gap in r²SCAN+rVV10 is typically 20 to 30% too narrow, by our tests."], "structure": {"cell": {"a": 7.771, "b": 8.207, "c": 8.835, "alpha": 83.03, "beta": 64.94, "gamma": 66.02}, "sites": [["Pb", "2i", 0.0826, 0.2223, 0.4711], ["Mo", "2i", 0.2259, 0.9652, 0.0466], ["Mo", "2i", 0.2331, 0.3721, 0.8038], ["Se", "2i", 0.2545, 0.5534, 0.1451], ["Se", "2i", 0.2686, 0.767, 0.6843], ["O", "2i", 0.0966, 0.5218, 0.0675], ["O", "2i", 0.105, 0.9036, 0.8692], ["O", "2i", 0.1181, 0.7823, 0.1911], ["O", "2i", 0.1393, 0.6276, 0.7197], ["O", "2i", 0.167, 0.4921, 0.3409], ["O", "2i", 0.1862, 0.889, 0.5458], ["O", "2i", 0.2347, 0.1685, 0.9246], ["O", "2i", 0.2704, 0.0201, 0.2031], ["O", "2i", 0.2879, 0.2798, 0.6161], ["O", "2i", 0.4522, 0.7993, 0.9225], ["O", "2i", 0.4551, 0.3883, 0.7818]], "relaxed_in": "r²SCAN+rVV10", "starting_structure": "a measured one from the Crystallography Open Database"}, "values": {"filled_shells": {"Pb 6s": {"electrons_per_atom": 1.9, "centre_eV": -4.91, "lower_mark_eV": -7.2, "upper_mark_eV": -0.4}, "Pb 6p": {"electrons_per_atom": 0.8, "centre_eV": -3.47, "lower_mark_eV": -6.5, "upper_mark_eV": -1.4}, "Mo 4d": {"electrons_per_atom": 3.4, "centre_eV": -4.41, "lower_mark_eV": -6.3, "upper_mark_eV": -2.8}, "Se 4p": {"electrons_per_atom": 2.1, "centre_eV": -5.02, "lower_mark_eV": -7.0, "upper_mark_eV": -1.5}, "O 2p": {"electrons_per_atom": 4.8, "centre_eV": -2.92, "lower_mark_eV": -6.1, "upper_mark_eV": -1.0}}, "shares_within_0.3_eV_of_the_valence_band_top_percent": {"O 2p": 69, "Pb 6s": 16, "Se 4p": 5, "Mo 4d": 1, "Pb 6p": 1, "the rest": 7}, "shares_within_0.3_eV_of_the_conduction_band_bottom_percent": {"Mo 4d": 60, "O 2p": 31, "Se 4p": 3, "Pb 6p": 1, "the rest": 4}, "shares_of_the_highest_filled_state_percent": {"O 2p": 71, "Pb 6s": 18, "Se 4p": 3, "Pb 6p": 1, "Mo 4d": 1, "the rest": 7}, "shares_of_the_lowest_empty_state_percent": {"Mo 4d": 61, "O 2p": 28, "Se 4p": 4, "Pb 6p": 2, "the rest": 5}}, "ground_state": {"method": "r²SCAN+rVV10", "program": "our DFT code", "energy_above_hull_meV_per_atom": 3, "magnetic_order": "none"}, "run_times": {"this_property": ["Our DFT code, r²SCAN+rVV10 single point with density of states (32 atoms, 4×4×4 k-mesh, 504-point k-mesh for the density of states): 2.2 min on 16 vCPUs (AMD EPYC)."]}}